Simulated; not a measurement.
{"formula": "LiNiPdF6", "space_group": "P4_2nm", "property": "magnetic ordering temperature, exchange couplings and magnons", "method": {"name": "r²SCAN+U (U = 2.4 eV on Ni) fit to collinear orders' energies, with a classical Monte Carlo", "program": "The DFT code and UppASD 6.0.2", "known_error": "On oxides and fluorides with a U it was mostly too low, and came within a quarter of the measured ordering temperature for 7 of 9 in our first test but only 1 of 11 in a second, where it gave 0.1 to 2 times the measured one, and it was far too high for a ferromagnetic iodide."}, "notes": ["These values belong to the calculated collinear order, which may well not be the real one, and another order would have others.", "The couplings are from the energies of collinear orders, with the relaxed crystal held. 21 runs were made, in cells of up to 36 atoms. The k-meshes have 60 to 100 points. The order's distortion, which is averaged out of the structure, is left out of these runs too. It lowers the calculated order, so the model can understate that order's stability and its ordering temperature.", "The model leaves out anisotropy, which can hold a collinear order against a small gain.", "The Curie–Weiss temperature is much rougher than an ordering temperature, and can have the wrong sign where couplings compete.", "A coupling's neighbours are the number of such pairs that an atom of its first site has, on average.", "With a U the couplings and magnons may still be too strong. Classical spins order too low, which can hide that in the temperature.", "The remaining notes are on the crystal's structure and ground state.", "r²SCAN+U can choose the wrong magnetic order, or give one to a crystal that really has none."], "caution": "Some of these results are doubtful; see the notes after them.", "values": {"neel_temperature_K": null, "mean_field_temperature_K": null, "curie_weiss_temperature_K": -39, "model_keeps_the_order": false, "magnon_bandwidth_meV": null, "mean_spins_with_what_they_induce_μB": {"Ni": 2.0, "Pd": 1.0}, "chief_couplings": [{"pair": "Ni–Pd", "distance_Å": 3.15, "neighbours": 1, "spins": "opposed", "J_meV": -3.64}, {"pair": "Ni–Pd", "distance_Å": 3.63, "neighbours": 2, "spins": "half opposed", "J_meV": -5.46}, {"pair": "Ni–Pd", "distance_Å": 3.63, "neighbours": 2, "spins": "half opposed", "J_meV": 2.16}, {"pair": "Ni–Ni", "distance_Å": 4.64, "neighbours": 4, "spins": "half opposed", "J_meV": -0.13}, {"pair": "Ni–Ni", "distance_Å": 5.74, "neighbours": 4, "spins": "half opposed", "J_meV": 0.05}, {"pair": "Ni–Ni", "distance_Å": 6.56, "neighbours": 2, "spins": "opposed", "J_meV": -1.22}, {"pair": "Pd–Pd", "distance_Å": 4.64, "neighbours": 4, "spins": "half opposed", "J_meV": 0.11}, {"pair": "Pd–Pd", "distance_Å": 5.74, "neighbours": 8, "spins": "half opposed", "J_meV": 0.12}]}, "structure": {"cell": {"a": 4.635, "c": 9.433}, "sites": [["Li", "2a", 0, 0, 0], ["Ni", "2a", 0, 0, 0.3357], ["Pd", "2a", 0, 0, 0.6695], ["F", "4c", 0.1975, 0.1975, 0.4981], ["F", "4c", 0.1999, 0.1999, 0.8381], ["F", "4c", 0.1983, 0.1983, 0.1704]], "relaxed_in": "r²SCAN+U (U = 2.4 eV on Ni)", "starting_structure": "a calculated one from the Alexandria database"}, "ground_state": {"method": "r²SCAN+U", "program": "dft", "energy_above_hull_meV_per_atom": 23, "magnetic_order": "antiferromagnetic"}, "notes_on_the_results": {"notes": ["They are fitted to E = −Σ J e·e over pairs of unit vectors, so a positive J favours parallel spins. There are 14 couplings, out to 7.3 Å, which take in those of longer bonds. Of the couplings, 5 are too small to tell from none, and taken as none. The fit has no separate term for 3 bonds within that reach, the shortest at 6.56 Å, so their couplings are either missing or taken in by others. The fit misses the energies by 0.05 meV per spin, where those energies span 19 meV per spin. One of the orders lies 6.4 meV per spin below the calculated order.", "All of one atom's couplings add up to: Ni +6.08, Pd +3.64 meV. In such a sum each counts as positive where it favours this order. In the model, parallel spins lie 7.9 meV per spin above this order, with the structure held.", "Cooled in UppASD, the model ends in another collinear order, 6.4 meV per spin below this order. That gain is 72.4% of the cooled state's energy. In that state the Ni–Pd pairs at 3.63 Å that are opposed in this order have a mean cosine of 0.00, and the Ni–Pd pairs at 3.63 Å that are parallel in this order have a mean cosine of 0.00.", "In a classical Monte Carlo (UppASD) the cooled state orders at 41 K, against 68 K in mean field. Since that state isn't the collinear order that was calculated, neither of its temperatures is given as a value.", "With the same couplings, quantum spins that all had one S would have mean-field and Curie–Weiss temperatures (S + 1)/S times as large as these classical ones. But the model's moments differ in size, and if the real spins do too, no such factor holds.", "The remaining notes are on the crystal's structure and ground state.", "In its magnetic order, a distortion strains the crystal by up to 1.8% and shifts atoms by up to 0.10 Å, which is averaged out in the structure that is given.", "The crystal has moments on Pd, which has no U, and in our tests on such compounds the gap in r²SCAN+U was typically a third of HSE06's."]}, "run_times": {"this_property": ["r²SCAN+U single point, 16 runs (36 atoms, spin-polarised): from 22 s (75 k-points) to 76 s (60 k-points) on 16 vCPUs (Intel Xeon), summing to 10 min.", "r²SCAN+U single point, 5 runs (18 atoms, 100 k-points, spin-polarised): 21 to 66 s each on 4 vCPUs (Intel Xeon), summing to 2.9 min.", "UppASD, classical Heisenberg Monte Carlo temperature scan with the model's ground state (8 spins and 64 couplings per cell, supercells of some thousands of spins): 34 s on 16 vCPUs (AMD EPYC).", "Together these used 3.1 vCPU-hours."]}}